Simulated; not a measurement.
{"formula": "NpVI6", "space_group": "P-31m", "property": "Mössbauer parameters", "of": {"nucleus": "237Np"}, "method": {"name": "r²SCAN+rVV10", "program": "dft", "known_error": "In our tests its isomer shifts missed 6 measured ones by 6 mm/s on average, of a range of 92."}, "notes": ["The parameters are for atoms at rest. They are calculated with harder PAW data than usual. Velocities are for the γ ray of 59.54 keV. They are calculated without the U, on the structure and in the magnetic order that r²SCAN+U+rVV10 gave. The coupling is eQVzz, for the ground level's tabulated quadrupole moment Q of +3886 mb (Stone, IAEA, INDC(NDS)-0833, 2021).", "The isomer shift is against NpAl₂, from the density at the nucleus by a straight line that is fitted to the measured shifts of 6 sites. So few sites, of which only one is in a metal, make the known error itself unsure. The one of Np(VI) was missed by 16 mm/s when it was left out of the fit. We haven't compared this nucleus's calculated couplings with measured ones.", "Spin–orbit coupling is left out, which can move the gradients at and beside Np and I. In our tests it moved some heavy elements' by next to nothing, and Bi's in Bi₂Se₃ by over half.", "The gradients are those of the magnetic state, whose order, uneven filling of the orbitals or slight distortion can give a site a gradient or an asymmetry that the structure's symmetry forbids.", "The remaining notes are on the crystal's structure and ground state.", "A partly filled 5f shell has several states in r²SCAN, and a calculation can end in one that is up to 0.1 eV per atom above the lowest, with another gap and another ranking of the magnetic orders. An order of the 5f electrons can distort a crystal far more here than it really does: in our tests it strained a cubic one by 3.5%.", "The ground state's moments on neptunium are the spins alone, without the orbital moments that spin–orbit coupling brings. The real moments on neptunium, and their order, may be quite different, or they may vanish.", "r²SCAN puts the filled 5f levels of neptunium too high and the empty ones too low, so the real gap may be much wider than r²SCAN's, as it was by 1.5 to 2 eV in our tests of three dioxides.", "r²SCAN+U+rVV10 can choose the wrong magnetic order, or give one to a crystal that really has none."], "values": {"sites": {"Np": {"isomer_shift_mm_per_s": 4, "quadrupole_coupling_mm_per_s": null}}}, "structure": {"cell": {"a": 7.25, "c": 7.058}, "sites": [["Np", "1a", 0, 0, 0], ["V", "1b", 0, 0, 0.5], ["I", "6k", 0.3218, 0, 0.2661]], "relaxed_in": "r²SCAN+U+rVV10 (U = 1 eV on V)", "starting_structure": "a calculated one from the Alexandria database"}, "ground_state": {"method": "r²SCAN+U+rVV10", "program": "dft", "energy_above_hull_meV_per_atom": 1, "magnetic_order": "antiferromagnetic"}, "notes_on_the_results": {"notes": ["At Np the calculation gives a quadrupole coupling eQVzz of −46.77 mm/s, from Vzz = −23.9 along c and η = 0.00, with Vzz in 10²¹ V/m².", "No quadrupole coupling is given as a value, since the f shell may be partly filled, and this calculation can't be relied on for which of its orbitals are filled.", "No hyperfine field is given, since at Np it usually comes mostly from the 5f electrons' orbital moment, which needs spin–orbit coupling.", "The remaining notes are on the crystal's structure and ground state.", "The crystal's relaxation began in space group C2/m with 8 atoms in the primitive cell, and ended within 0.03 Å of the higher symmetry of space group P-31m."]}, "run_times": {"this_property": ["r²SCAN+rVV10 single point, 2 runs (16 atoms, spin-polarised): 1.8 min (16 k-points) and 2.7 min (72 k-points) on 16 vCPUs (Intel Xeon).", "r²SCAN+rVV10 single point with electric field gradients (16 atoms, 72 k-points, spin-polarised, 800 eV cutoff): 9.2 min on 16 vCPUs (Intel Xeon).", "Together these used 3.7 vCPU-hours."]}}